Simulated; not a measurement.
{"property": "hyperfine couplings of a paramagnetic defect, as ESR and ENDOR would see them", "host": "zircon, ZrSiO₄", "formula": "ZrSiO4", "defect": "a vacancy of O next to a vacancy of Si", "symbol": "v_O–v_Si", "charge": -1, "spin_S": "1/2", "method": "Every coupling is calculated by DFT, and not measured, in the plane-wave PAW program VASP 6.6.1 (a patched build), with the tensors as in Szász, Hornos, Marsman and Gali (Phys. Rev. B 88, 075202). Each is under its method's name: the screened hybrid HSE06; DD-PBE0, an unscreened hybrid with a share of 1/ε∞ = 0.257 of exact exchange (with ε∞ from r²SCAN in our DFT code); the meta-GGA r²SCAN; or the GGA PBEsol. With less exact exchange a trapped carrier tends to spread further. The cell has 180 sites, on r²SCAN's lattice from our DFT code, with the Γ point alone, a cutoff of 400 eV and the PAW files O, Si_GW and Zr_sv_GW. The starting structure and the spin came from an earlier search over sites, shapes and spins, in r²SCAN and HSE06 in our DFT code. HSE06 relaxed it at that spin, aiming at forces under 0.05 eV/Å. Each method was then made self-consistent at that one structure and spin, from HSE06's orbitals. The contact term includes VASP's perturbative term for the core's polarisation at O, which VASP finds with a GGA's potential in every method. It leaves out the frozen core's polarisation at Si and Zr. The calculation is scalar-relativistic, with no spin–orbit coupling, and so has no g shift and no orbital term. It has no vibrations either. Nuclear spins, moments and abundances are from EasySpin's table, after Stone (IAEA INDC(NDS)-0658 and 0650).", "lab_check": "For nuclei other than transition-metal guests' own, the method passed its check against 73 measured couplings of 45 centres: HSE06's median error in a coupling's size was 7%, with 65 within 30%. DD-PBE0's was 7%, r²SCAN's 10% and PBEsol's 19%. HSE06's median error in 16 measured quadrupole couplings' sizes was 8%, and 58 of 71 centres had the point group of their source's model. Signs weren't checked, and many of the measured values were read from abstracts or from others' tables. Another 8 measured centres have no finished calculation.", "known_error": "In tests in HSE06 on a few centres, the largest coupling of the atom with the most spin changed by up to 7% in a cell twice as large (5 centres, in SiC, AlN, Si₃N₄ and HfO₂), by up to 3% with a higher cutoff and finer grids (9 centres), and by under 1% when relaxed further (10). In the first two of those tests, weaker couplings changed by up to 11% and 6%. All of those were at the Γ point. For five more centres in smaller cells of InGaZnO₄, In₂O₃ and ZnO, three of them at a mean-value point, the higher cutoff and finer grids changed none by over 4%. In narrower gaps the spin reaches further, and the errors are larger: for Se⁺ in Si, in PBEsol, 512 sites on a mesh changed the nearest Si's coupling by about 20%, and a weaker one by over a factor of two. Each PAW file was tested on a few small radicals or free ions, against all-electron X2C in PySCF in the same functional, with the coupling's operator by our own code. Each isotope below has VASP's error in a for the worst test with s-like spin, and for the worst with pure p or d spin, whose a comes from polarisation alone, where there was such a test. Those errors are percentages of the all-electron HSE06 value, and a positive one lies on the side away from zero. With p or d spin, much of r²SCAN's and PBEsol's difference from HSE06 in a is this error in the core's treatment, so b and the atoms' spins compare the functionals more fairly. The field gradients weren't tested in that way. Quadrupole couplings of B, Zn, Ga, Ge and In may be somewhat off. Searching 61 defects again, with three times the random moves, found a lower state at 7 of their 183 stable charges (4%).", "definitions": "Couplings are for H = S·A·I, with the state's whole spin S, and include the sign of the isotope's magnetic moment. The isotropic part a is the contact term. The axial part b is half of the dipolar principal value of largest size, so an axial tensor has a + 2b along its axis and a − b across it. At g = 2, 28.0 MHz splits a line by 1 mT. Vzz is the electric field gradient's principal value of largest size, and η is |Vxx − Vyy|/|Vzz|. In the methods other than HSE06, b and Vzz are from the principal values whose axes lie nearest to HSE06's. An atom's spin is the net spin, in electrons, of all the space that is nearer to it than to any other atom, so a vacancy's is shared among its neighbours. The parts by angular momentum are those within its PAW sphere, which misses much of a diffuse orbital and can take in some of a neighbour's. Places are in Å from the defect's middle. They and the axes are in the Cartesian frame of the primitive cell below. A small v is a vacancy.", "notes": ["In the search this charge was never the lowest, at any Fermi level in the gap, so it would be seen only out of equilibrium, as after light or irradiation.", "A small a of Zr is rough, and wasn't used in finding the point group. The couplings were calculated with VASP's fine grid doubled. "], "structure_in_HSE06": {"in_words": "A 4-fold site of Si is empty. A 3-fold site of O is empty. The two empty sites are 1.62 Å apart.", "atoms_as_element_x_y_z_spin": ["O -0.03 1.81 -0.77 0.01", "O 1.27 0.58 1.78 0.02", "O -1.33 0.60 1.82 0.88", "Zr 0.00 -2.87 -0.95 0.00", "O 0.00 -1.46 -2.68 0.00", "Zr -0.01 0.81 -2.46 0.00", "O -1.19 -2.64 0.91 0.00", "O 1.20 -2.66 0.90 0.00", "O 2.08 0.56 -2.04 0.00", "O -2.09 0.55 -2.04 0.00", "Zr 0.12 0.62 3.41 -0.01"]}, "spin_on_all_atoms_by_element": {"HSE06": {"O": 1.0, "Si": 0.01, "Zr": -0.01}, "DD-PBE0": {"O": 1.0, "Si": 0.01, "Zr": -0.01}, "r²SCAN": {"O": 1.0, "Si": 0.01, "Zr": -0.01}, "PBEsol": {"O": 0.99, "Si": 0.01, "Zr": 0.0}}, "isotopes": {"¹⁷O": {"I": "5/2", "γ/2π_MHz/T": -5.774, "Q_barn": -0.0256, "natural_abundance_percent": 0.038, "tests_on_radicals": {"with s-like spin": {"all_electron_a_in_HSE06_MHz": -275, "VASP's_error_percent": {"HSE06": 3, "r²SCAN": 15, "PBEsol": 6}}, "with pure p spin": {"all_electron_a_in_HSE06_MHz": -58.8, "VASP's_error_percent": {"HSE06": 5, "r²SCAN": 69, "PBEsol": 19}}, "VASP's_error_in_b_in_HSE06_percent": 2}}, "²⁹Si": {"I": "1/2", "γ/2π_MHz/T": -8.465, "natural_abundance_percent": 4.6832, "tests_on_radicals": {"with s-like spin": {"all_electron_a_in_HSE06_MHz": -416, "VASP's_error_percent": {"HSE06": 1, "r²SCAN": -5, "PBEsol": 2}}, "with pure p spin": {"all_electron_a_in_HSE06_MHz": -145, "VASP's_error_percent": {"HSE06": 3, "r²SCAN": -15, "PBEsol": 8}}, "VASP's_error_in_b_in_HSE06_percent": -1}}, "⁹¹Zr": {"I": "5/2", "γ/2π_MHz/T": -3.975, "Q_barn": -0.176, "natural_abundance_percent": 11.22, "tests_on_radicals": {"with pure d spin": {"all_electron_a_in_HSE06_MHz": 241, "VASP's_error_percent": {"HSE06": 16, "r²SCAN": 58}}, "with s-like spin": {"all_electron_a_in_HSE06_MHz": -255, "VASP's_error_percent": {"HSE06": -12, "r²SCAN": -9, "PBEsol": -10}}, "VASP's_error_in_b_in_HSE06_percent": 0}}}, "about_the_shells": "No symmetry was imposed on the runs. The approximate point group has those of the crystal's operations that keep the nearby atoms within 0.07 Å (0.2 Å in a flexible network, if its bonds match), and the main spins and their couplings within 15%, in HSE06 or on a mesh if one was run. Spins and tensors are averaged over it, since the supercell and its k-point often have less symmetry than the defect. Where they split like nuclei by more than that, the group found is too low. A shell is the nuclei of one element that lie about as far from the defect's middle and whose principal values match within about 5% of the largest, by symmetry or by chance. Its values are their mean, and its place, neighbours and axis are those of one of them. Only the defect's own atoms, those with the most spin and the most strongly coupled are given, and none that lies nearly as close to the defect's image in the next cell. The values are for one frozen structure, whose spin can be gathered on fewer atoms than ESR finds. A real centre that hops or tunnels between like distortions shows their average, and one on another of the host's sites may differ.", "approximate_point_group": "C1", "shells": [{"nucleus": "¹⁷O", "count": 1, "role": "the one with the most spin in HSE06", "place_Å": "-1.33 0.60 1.82", "neighbours": "2 Zr at 2.07 to 2.15 Å and 1 O at 2.23 Å", "spin_on_each_atom": {"HSE06": 0.876, "DD-PBE0": 0.878, "r²SCAN": 0.846, "PBEsol": 0.762}, "spin_in_its_sphere_in_HSE06": {"s": 0.014, "p": 0.708}, "isotropic_a_MHz": {"HSE06": -58.5, "DD-PBE0": -58.9, "r²SCAN": -109, "PBEsol": -39.8}, "core's_part_of_a_in_HSE06_MHz": 112, "axial_b_MHz": {"HSE06": -130, "DD-PBE0": -130, "r²SCAN": -127, "PBEsol": -112}, "principal_values_in_HSE06_MHz": [-318, 72.5, 70.5], "axis_of_b_in_HSE06": "-0.39 -0.08 0.92", "quadrupole_coupling_eQVzz/h_MHz": {"HSE06": -14.9, "DD-PBE0": -14.9, "r²SCAN": -14.2, "PBEsol": -12.3}, "η_in_HSE06": 0.24}, {"nucleus": "¹⁷O", "count": 1, "place_Å": "-2.09 0.60 3.92", "from_the_nearest_atom_with_the_most_spin_Å": 2.23, "neighbours": "1 Si at 1.62 Å and 2 Zr at 2.27 to 2.28 Å", "spin_on_each_atom": {"HSE06": 0.081, "DD-PBE0": 0.08, "r²SCAN": 0.088, "PBEsol": 0.109}, "spin_in_its_sphere_in_HSE06": {"s": 0.009, "p": 0.067}, "isotropic_a_MHz": {"HSE06": -74.9, "DD-PBE0": -74.9, "r²SCAN": -77.7, "PBEsol": -67.1}, "core's_part_of_a_in_HSE06_MHz": 9.9, "axial_b_MHz": {"HSE06": -13.5, "DD-PBE0": -13.3, "r²SCAN": -14.8, "PBEsol": -17.2}, "principal_values_in_HSE06_MHz": [-102, -61.5, -61.3], "axis_of_b_in_HSE06": "-0.23 0.05 0.97", "quadrupole_coupling_eQVzz/h_MHz": {"HSE06": -3.85, "DD-PBE0": -3.83, "r²SCAN": -3.81, "PBEsol": -4.04}, "η_in_HSE06": 0.87}, {"nucleus": "²⁹Si", "count": 1, "place_Å": "-3.29 0.60 5.01", "from_the_nearest_atom_with_the_most_spin_Å": 3.74, "neighbours": "4 O at 1.62 to 1.63 Å", "spin_on_each_atom": {"HSE06": 0.009, "DD-PBE0": 0.009, "r²SCAN": 0.01, "PBEsol": 0.011}, "spin_in_its_sphere_in_HSE06": {"s": 0.003, "p": 0.006, "d": 0.003}, "isotropic_a_MHz": {"HSE06": -24.5, "DD-PBE0": -24.6, "r²SCAN": -26.5, "PBEsol": -27.4}, "axial_b_MHz": {"HSE06": -2.76, "DD-PBE0": -2.74, "r²SCAN": -2.91, "PBEsol": -3.17}, "principal_values_in_HSE06_MHz": [-30.0, -21.9, -21.7], "axis_of_b_in_HSE06": "0.84 0.01 -0.54"}, {"nucleus": "¹⁷O", "count": 1, "place_Å": "1.27 0.58 1.78", "from_the_nearest_atom_with_the_most_spin_Å": 2.6, "neighbours": "2 Zr at 1.92 to 2.00 Å", "spin_on_each_atom": {"HSE06": 0.018, "DD-PBE0": 0.018, "r²SCAN": 0.027, "PBEsol": 0.05}, "spin_in_its_sphere_in_HSE06": {"s": 0.001, "p": 0.017}, "isotropic_a_MHz": {"HSE06": -9.25, "DD-PBE0": -9.2, "r²SCAN": -11.4, "PBEsol": -12.6}, "core's_part_of_a_in_HSE06_MHz": 2.64, "axial_b_MHz": {"HSE06": -3.69, "DD-PBE0": -3.61, "r²SCAN": -5.01, "PBEsol": -8.18}, "principal_values_in_HSE06_MHz": [-16.6, -5.77, -5.34], "axis_of_b_in_HSE06": "1.00 -0.03 0.01", "quadrupole_coupling_eQVzz/h_MHz": {"HSE06": 1.71, "DD-PBE0": 1.72, "r²SCAN": 1.68, "PBEsol": 1.45}, "η_in_HSE06": 0.15}, {"nucleus": "⁹¹Zr", "count": 1, "place_Å": "0.12 0.62 3.41", "from_the_nearest_atom_with_the_most_spin_Å": 2.15, "neighbours": "8 O at 2.00 to 2.40 Å", "spin_on_each_atom": {"HSE06": -0.006, "DD-PBE0": -0.006, "r²SCAN": -0.007, "PBEsol": -0.007}, "spin_in_its_sphere_in_HSE06": {"p": 0.001, "d": -0.006}, "isotropic_a_MHz": {"HSE06": -3.33, "DD-PBE0": -3.56, "r²SCAN": -3.36, "PBEsol": -3.95}, "axial_b_MHz": {"HSE06": -1.99, "DD-PBE0": -1.98, "r²SCAN": -1.97, "PBEsol": -2.11}, "principal_values_in_HSE06_MHz": [-7.31, -1.67, -1.0], "axis_of_b_in_HSE06": "0.56 0.03 0.83", "quadrupole_coupling_eQVzz/h_MHz": {"HSE06": 15.0, "DD-PBE0": 15.1, "r²SCAN": 14.1, "PBEsol": 13.3}, "η_in_HSE06": 0.29}, {"nucleus": "⁹¹Zr", "count": 1, "place_Å": "-3.38 0.62 2.04", "from_the_nearest_atom_with_the_most_spin_Å": 2.07, "neighbours": "8 O at 2.07 to 2.28 Å", "spin_on_each_atom": {"HSE06": -0.005, "DD-PBE0": -0.005, "r²SCAN": -0.005, "PBEsol": -0.003}, "spin_in_its_sphere_in_HSE06": {"s": -0.001, "p": 0.001, "d": -0.006, "f": 0.001}, "isotropic_a_MHz": {"HSE06": 3.19, "DD-PBE0": 2.65, "r²SCAN": 2.49, "PBEsol": 1.77}, "axial_b_MHz": {"HSE06": -2.98, "DD-PBE0": -2.98, "r²SCAN": -3.07, "PBEsol": -3.18}, "principal_values_in_HSE06_MHz": [6.23, 6.11, -2.78], "axis_of_b_in_HSE06": "0.99 -0.06 -0.11", "quadrupole_coupling_eQVzz/h_MHz": {"HSE06": -28.1, "DD-PBE0": -28.1, "r²SCAN": -28.8, "PBEsol": -30.7}, "η_in_HSE06": 0.88}, {"nucleus": "⁹¹Zr", "count": 1, "place_Å": "3.18 0.62 2.06", "from_the_nearest_atom_with_the_most_spin_Å": 4.51, "neighbours": "8 O at 1.92 to 2.38 Å", "spin_on_each_atom": {"HSE06": 0.002, "DD-PBE0": 0.002, "r²SCAN": 0.003, "PBEsol": 0.005}, "spin_in_its_sphere_in_HSE06": {"s": 0.001, "d": 0.001}, "isotropic_a_MHz": {"HSE06": -3.89, "DD-PBE0": -3.81, "r²SCAN": -5.78, "PBEsol": -9.89}, "axial_b_MHz": {"HSE06": -0.69, "DD-PBE0": -0.66, "r²SCAN": -1.01, "PBEsol": -2.0}, "principal_values_in_HSE06_MHz": [-5.27, -3.27, -3.13], "axis_of_b_in_HSE06": "0.97 0.04 0.24", "quadrupole_coupling_eQVzz/h_MHz": {"HSE06": 43.4, "DD-PBE0": 43.4, "r²SCAN": 42.0, "PBEsol": 41.8}, "η_in_HSE06": 0.91}, {"nucleus": "²⁹Si", "count": 1, "place_Å": "-6.67 0.59 0.55", "from_the_nearest_atom_with_the_most_spin_Å": 5.49, "neighbours": "4 O at 1.62 to 1.63 Å", "spin_on_each_atom": {"HSE06": 0.0, "DD-PBE0": 0.0, "r²SCAN": 0.0, "PBEsol": 0.001}, "isotropic_a_MHz": {"HSE06": -0.55, "DD-PBE0": -0.56, "r²SCAN": -0.76, "PBEsol": -0.94}, "axial_b_MHz": {"HSE06": -0.18, "DD-PBE0": -0.18, "r²SCAN": -0.2, "PBEsol": -0.24}, "principal_values_in_HSE06_MHz": [-0.91, -0.39, -0.35], "axis_of_b_in_HSE06": "0.86 -0.01 0.51"}], "agreement_between_methods": {"about": "Each is against HSE06. The overlap is 1 − Σ|s − s′|/Σ(|s| + |s′|) over all atoms, and is 1 where their spins are the same. The counts and the mean are over the shells above that have a principal value of 5 MHz or more in HSE06, and the mean is of the changes' sizes, in the principal value whose axis lies nearest to that of HSE06's largest. DD-PBE0 has nearly HSE06's share of exact exchange in this host, so their agreement is little test.", "DD-PBE0": {"overlap_of_the_atoms'_spins": 1.0, "shells_with_the_same_sign_of_a": "7 of 7", "same_strongest_shell": true, "mean_change_in_the_largest_principal_value_percent": 2}, "r²SCAN": {"overlap_of_the_atoms'_spins": 0.97, "shells_with_the_same_sign_of_a": "7 of 7", "same_strongest_shell": true, "mean_change_in_the_largest_principal_value_percent": 16}, "PBEsol": {"overlap_of_the_atoms'_spins": 0.89, "shells_with_the_same_sign_of_a": "7 of 7", "same_strongest_shell": true, "mean_change_in_the_largest_principal_value_percent": 44}}, "host_crystal": {"space_group": "I4_1/amd", "primitive_cell_Å": ["3.3114 3.3114 2.9940", "-3.3114 -3.3114 2.9940", "3.3114 -3.3114 -2.9940"], "supercell_matrix": [[-3, -2, -2], [2, 0, -1], [0, -1, 2]], "nearest_image_Å": 13.8}, "run_times": ["a rough start in PBEsol or PBEsol+U, an HSE06 relaxation, and the couplings in HSE06 and then in the three other methods, in VASP (178 atoms): 14,587 s on 16 vCPUs (Intel Xeon)."]}